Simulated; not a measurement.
{"formula": "K2EuNb2O7", "space_group": "I4/mmm", "property": "band gap", "method": {"name": "HSE06, without phonons or spin–orbit coupling", "program": "our DFT code", "known_error": "In our tests on three rock-salt chalcogenides of divalent europium, HSE06's gap was 1 to 1.5 eV narrower than the measured one, and we have no test on its other compounds."}, "notes": ["Whether the gap is direct is judged in the zone of the magnetic cell, which is twice as large as the crystal's primitive cell and folds its bands.", "With divalent europium this gap depends on the code: VASP's is usually about 0.3 eV narrower than our DFT code's.", "HSE06 with spin–orbit coupling isn't set up here for magnets.", "The remaining notes are on the crystal's structure and ground state.", "r²SCAN can make the volume of a compound of divalent Eu 5% too small.", "r²SCAN can choose the wrong magnetic order in a metal."], "caution": "The crystal's structure or ground state is in some doubt; see the notes after the results.", "structure": {"cell": {"a": 3.985, "c": 21.662}, "sites": [["K", "4e", 0, 0, 0.1919], ["Eu", "2a", 0, 0, 0], ["Nb", "4e", 0, 0, 0.4032], ["O", "2b", 0, 0, 0.5], ["O", "4e", 0, 0, 0.3179], ["O", "8g", 0, 0.5, 0.0863]], "relaxed_in": "r²SCAN", "starting_structure": "a calculated one from the Open Quantum Materials Database"}, "values": {"band_gap_eV": 0.06, "gap_type": "indirect", "least_direct_gap_eV": 0.3, "band_gap_with_spin_orbit_eV": null}, "ground_state": {"method": "r²SCAN", "program": "our DFT code", "energy_above_hull_meV_per_atom": 0, "band_gap_eV": 0.0, "magnetic_order": "antiferromagnetic", "kind_of_order_is_decided_in_this_method": false}, "notes_on_the_results": {"notes": ["The remaining notes are on the crystal's structure and ground state.", "The magnetic order is undecided, since the lowest states are too close to rank with confidence.", "r²SCAN puts europium's filled 4f states too high, which often closes a gap. In that functional the crystal's electrons nearly fill whole bands, so the real one may well be a semiconductor."]}, "run_times": {"this_property": ["Our DFT code, HSE06 single point with band energies, 3 runs (24 atoms, 60 k-points, spin-polarised): from 15 min (bands at 6 k-points) to 24 min (bands at 5 k-points) on 32 vCPUs, summing to 55 min.", "Our DFT code, PBEsol+U single point, 2 runs (24 atoms, 10 k-points, spin-polarised): 9 to 25 s each on 4 vCPUs (Intel Xeon).", "Our DFT code, PBEsol+U search for the lowest filling of the orbitals (24 atoms, 10 k-points, spin-polarised, light settings): 10 s on 4 vCPUs (AMD EPYC 9R45).", "Together these used 29 vCPU-hours."]}}